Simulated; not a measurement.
{"formula": "K3In3SnS8", "space_group": "R-3m", "property": "Mössbauer parameters", "of": {"nucleus": "119Sn"}, "method": {"name": "r²SCAN+rVV10", "program": "dft", "known_error": "In our tests its isomer shifts missed 27 measured ones by 0.12 mm/s on average, and its splittings were typically a quarter off, and too large for tin(II)."}, "notes": ["The parameters are for atoms at rest. Velocities are for the γ ray of 23.87 keV. The splitting has the sign of eQVzz, for the excited level's tabulated quadrupole moment Q of −132 mb (Stone, IAEA, INDC(NDS)-0833, 2021).", "The isomer shift is against CaSnO₃ or SnO₂, from the density at the nucleus by a straight line that is fitted to the measured shifts of 27 sites. How well it ranks similar crystals hasn't been tested.", "Spin–orbit coupling is left out, which can move the gradients at and beside In and Sn. In our tests it moved some heavy elements' by next to nothing, and Bi's in Bi₂Se₃ by over half.", "The remaining notes are on the crystal's structure and ground state.", "The gap in r²SCAN+rVV10 is typically 20 to 30% too narrow, by our tests."], "structure": {"cell": {"a": 7.618, "c": 22.252}, "sites": [["K", "9d", 0.5, 0, 0.5], ["In", "9e", 0.5, 0, 0], ["Sn", "3a", 0, 0, 0], ["S", "6c", 0, 0, 0.2686], ["S", "18h", 0.1635, 0.8365, 0.0646]], "relaxed_in": "r²SCAN+rVV10", "starting_structure": "a calculated one from the Alexandria database"}, "values": {"sites": {"Sn": {"isomer_shift_mm_per_s": 1.08, "quadrupole_splitting_mm_per_s": -0.12, "Vzz_1e21_V_per_m2": 1.46, "asymmetry": 0, "Vzz_axis": "along c"}}}, "ground_state": {"method": "r²SCAN+rVV10", "program": "dft", "energy_above_hull_meV_per_atom": 6, "magnetic_order": "none"}, "notes_on_the_results": {"notes": ["By Löwdin's projections, Sn's valence shell holds 1.16 s and 1.98 p electrons, of which the p orbital along the axis of Vzz holds 0.67 electrons, and the two across it 0.65 each on average. These counts move charge from anions to cations, so they compare only between sites with like neighbours, and to about 0.03 electron. In our tests an imbalance of under 0.2 electron followed the gradient poorly. In a few test crystals an s electron was worth about +3.6 mm/s of shift, and a p electron −0.4."]}, "run_times": {"this_property": ["r²SCAN+rVV10 single point with electric field gradients (15 atoms, 100 k-points): 28 s on 4 vCPUs (Intel Xeon).", "r²SCAN+rVV10 single point (15 atoms, 100 k-points): 37 s on 4 vCPUs (Intel Xeon).", "Together these used 4.3 vCPU-minutes."]}}